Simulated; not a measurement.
{"formula": "BaAg2GeTe3Se", "space_group": "P1", "property": "spin–orbit splittings at the band edges", "method": {"name": "r²SCAN with spin–orbit coupling", "program": "dft", "known_error": "In our tests on 11 semiconductors with no atom heavier than tellurium, r²SCAN's split-off energies were typically 5% under the measured ones (in Carrier and Wei, arXiv:cond-mat/0403409), while its gaps are usually too narrow, and its spin splittings have had only one test against measurement (Sakano et al., arXiv:1205.3005)."}, "notes": ["The bands, and so the gap, were made self-consistent with spin–orbit coupling, with no atom moved.", "Coordinates of k are in the reciprocal axes of the conventional cell.", "The remaining notes are on the crystal's structure and ground state.", "The ground state's two gaps alone don't show whether spin–orbit coupling has inverted the bands.", "r²SCAN+rVV10 puts Cu's and Ag's filled d levels too high, so such a compound's gap is typically 0.6 to 1.1 eV too narrow, and can close."], "values": {"r²SCAN_gap_without_the_coupling_eV": 0.09, "r²SCAN_gap_with_the_coupling_eV": 0.06, "valence_top_at": "near k = (0.44, 0.38, −0.41)", "conduction_bottom_at": "near k = (−0.42, 0.43, 0.42)", "valence_spin_splitting_meV": 120, "conduction_spin_splitting_meV": 84}, "structure": {"cell": {"a": 6.825, "b": 6.756, "c": 6.933, "alpha": 111.45, "beta": 115.03, "gamma": 101.36}, "sites": [["Ag", "1a", 0, 0, 0], ["Ag", "1a", 0.3755, 0.3842, 0.0703], ["Ba", "1a", 0.1557, 0.6787, 0.5018], ["Ge", "1a", 0.675, 0.1543, 0.5048], ["Te", "1a", 0.0327, 0.5321, 0.8976], ["Te", "1a", 0.3056, 0.2029, 0.4971], ["Te", "1a", 0.6387, 0.13, 0.1082], ["Se", "1a", 0.7021, 0.8171, 0.5259]], "relaxed_in": "r²SCAN+rVV10", "starting_structure": "a calculated one from the Open Quantum Materials Database"}, "ground_state": {"method": "r²SCAN+rVV10", "program": "dft", "energy_above_hull_meV_per_atom": 30, "magnetic_order": "none"}, "notes_on_the_results": {"notes": ["Without the coupling, neither edge is a threefold level that lies clear of the other bands, so no split-off energy is given.", "Spins at the valence edge: the band's two branches lie 119 meV apart. The edge lies 0.140 Å⁻¹ from the zone-boundary point k = (0.5, 0.5, −0.5), where time reversal makes them meet, and 169 meV higher than the band there. That is more than the splitting, so the edge has been moved by something else, and no linear coefficient describes it. Close to that point the band's branches part by 2αk, with α of 0.40 eV Å roughly along [1 1 −3], 0.32 roughly along [3 2 3], and 0.14 at right angles to both, which doesn't count as the edge's.", "Spins at the conduction edge: the band's two branches lie 84 meV apart. The edge lies 0.123 Å⁻¹ from the zone-boundary point k = (0.5, 0.5, −0.5), where time reversal makes them meet, and 163 meV lower than the band there. That is more than the splitting, so the edge has been moved by something else, and no linear coefficient describes it. Close to that point the band's branches part by 2αk, with α of 0.42 eV Å roughly along [3 0 −2], 0.06 roughly along [1 3 2], and next to nothing at right angles to both, which doesn't count as the edge's."]}, "run_times": {"this_property": ["r²SCAN single point (8 atoms, 48 k-points): 16 s on 4 vCPUs (AMD EPYC).", "r²SCAN single point (8 atoms, 180 k-points): 16 s on 16 vCPUs (AMD EPYC).", "r²SCAN single point with band energies, 4 runs (8 atoms, 5×5×5 k-mesh): from 12 s (bands at 30 k-points) to 33 s (bands at 261 k-points) on 16 vCPUs (AMD EPYC), summing to 72 s.", "r²SCAN+SOC single point with band energies (8 atoms, 4×4×4 k-mesh, with a search for the band edges over many further k-points): 78 s on 16 vCPUs (AMD EPYC).", "Together these used 45 vCPU-minutes."]}}